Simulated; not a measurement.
{"formula": "DyNi10Si2", "space_group": "P4/nmm", "property": "electric field gradients and quadrupole couplings", "method": {"name": "r²SCAN", "program": "our DFT code", "known_error": "In our tests on 74 crystals, none a known magnet or with a U, 83 quadrupole couplings lay typically 10% from the measured ones, but small ones can be far off, and in four salts with nearly degenerate d orbitals Fe's Mössbauer splittings were mostly 1.6 to 3 times too large."}, "notes": ["The gradients are for atoms at rest. Vzz is the tensor's principal value of largest size. A coupling is the size of eQVzz/h, for the isotope's tabulated quadrupole moment Q (Stone, IAEA, INDC(NDS)-0833, 2021). A site's number counts its element's sites in the structure's order.", "The gradients are those of the magnetic state, whose order, uneven filling of the orbitals or slight distortion can give a site a gradient or an asymmetry that the structure's symmetry forbids. Where it makes a site's atoms differ, the largest is given. An NQR line leaves out the hyperfine field of that order, which would split it.", "In our tests on five metals of lanthanides with 4f in the core, each relaxed in both codes, our DFT code's and VASP's gradients at atoms other than the lanthanide and Pt differed by up to a quarter, and small ones and their asymmetries by more.", "Any hyperfine field from the 4f moments of Dy is left out.", "The remaining notes are on the crystal's structure and ground state.", "Dy is calculated as trivalent, with its 4f electrons held in the core, so their moment and levels are left out. Its PAW file is pslibrary's, regenerated with an added f projector that was set by agreement with VASP."], "caution": "Some of these results are doubtful; see the notes after them.", "structure": {"origin_choice": 2, "cell": {"a": 8.097, "c": 4.626}, "sites": [["Dy", "2c", 0.25, 0.25, 0.2188], ["Ni", "4d", 0, 0, 0], ["Ni", "8i", 0.25, 0.0249, 0.7279], ["Ni", "8i", 0.25, 0.6037, 0.2376], ["Si", "4e", 0, 0, 0.5]], "relaxed_in": "r²SCAN", "starting_structure": "a measured one from the Crystallography Open Database"}, "values": {"sites": {"Dy": {"Vzz_1e21_V_per_m2": null}, "Ni1": {"Vzz_1e21_V_per_m2": 2.5, "asymmetry": 0.16, "Vzz_axis": "at 28° to its shortest bond (to Si)", "isotope": "61Ni", "quadrupole_coupling_size_MHz": 9.8, "highest_NQR_line_MHz": 4.92}, "Ni2": {"Vzz_1e21_V_per_m2": 0.87, "asymmetry": 0.38, "Vzz_axis": "at 84° to its shortest bond (to Si)", "isotope": "61Ni", "quadrupole_coupling_size_MHz": 3.43, "highest_NQR_line_MHz": 1.75}, "Ni3": {"Vzz_1e21_V_per_m2": -1.17, "asymmetry": 0.31, "Vzz_axis": "at 85° to its shortest bond (to Ni)", "isotope": "61Ni", "quadrupole_coupling_size_MHz": 4.58, "highest_NQR_line_MHz": 2.33}, "Si": {"Vzz_1e21_V_per_m2": -3.1, "asymmetry": 0.5}}}, "ground_state": {"method": "r²SCAN", "program": "our DFT code", "energy_above_hull_meV_per_atom": 13, "magnetic_order_without_4f_moments": "antiferromagnetic", "kind_of_order_is_decided_in_this_method": false}, "notes_on_the_results": {"notes": ["In 10²¹ V/m², Vzz comes out as −0.85 (asymmetry 0.00) at Dy. That isn't given as a value, since the 4f electrons are frozen as a round shell, which leaves out their own gradient.", "At Ni3, a coarser mesh of k-points changes the gradient by 7%.", "By Löwdin's projections, Ni1's d orbitals hold 8.88 electrons, and dxy + dx²−y² − (dxz + dyz)/2 − dz² is +0.02, with z along the axis of Vzz; Ni2's d orbitals hold 8.89 electrons, and dxy + dx²−y² − (dxz + dyz)/2 − dz² is −0.04, with z along the axis of Vzz; Ni3's d orbitals hold 8.87 electrons, and dxy + dx²−y² − (dxz + dyz)/2 − dz² is −0.03, with z along the axis of Vzz. These counts move charge from anions to cations, so they compare only between sites with like neighbours, and to about 0.03 electron. A positive imbalance makes Vzz more positive, but uneven p orbitals, which aren't counted, often outweigh it.", "The gradient at Ni1, Ni2 and Ni3 is less sure than the known error says. In our repeats of gradients over 0.3 × 10²¹ V/m² that passed our other checks, our DFT code's and VASP's sizes differed by over a quarter at 17 of 48 sites of Ni and 12 of 44 of Ir, against 4% of all others.", "At Si, a coarser mesh of k-points may change the gradient by up to a quarter, or by 0.04 × 10²¹ V/m² where it is small.", "The remaining notes are on the crystal's structure and ground state.", "The magnetic order is undecided, since the lowest states are too close to rank with confidence. DFT often gives a metal weak moments, outside its 4f shells, that the real one lacks, so this one's may not be real. In the real crystal, ordered 4f spins can induce such weak moments, and set their order."]}, "run_times": {"this_property": ["Our DFT code, r²SCAN single point with electric field gradients, 2 runs (26 atoms, spin-polarised): 2.0 min (225 k-points) and 3.6 min (350 k-points) on 16 vCPUs (AMD EPYC).", "Our DFT code, r²SCAN single point (26 atoms, 300 k-points, spin-polarised): 4.5 min on 16 vCPUs (Intel Xeon).", "Together these used 2.7 vCPU-hours."]}}